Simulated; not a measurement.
{"formula": "InGaAsP", "space_group": "R3m", "property": "Seebeck coefficient against doping and temperature", "of": {"carriers": "holes"}, "method": {"name": "Boltzmann equation at a constant relaxation time, on r²SCAN's bands with spin–orbit coupling and without rVV10", "program": "The DFT code and BoltzTraP2 26.3.1", "known_error": "In our tests on 18 doped crystals with gaps under 1 eV in r²SCAN, it missed 76 measured coefficients by 24 μV/K in the median, and nine in ten by under 100."}, "notes": ["BoltzTraP2 interpolated the bands from 183 k-points that symmetry leaves distinct, and misses further points near the edges by about 1 meV.", "The undoped values hang on the gap, and the coefficient above all on the assumption that electrons and holes have the same relaxation time. At 300 K they hold only for a perfect crystal, since a real one's defects can outnumber so few carriers.", "Each mass is that of one parabolic band with as many holes and the same conductivity or Seebeck coefficient. Those are of the holes alone, and count the undoped crystal's own among them.", "The values without an axis are for grains of all orientations side by side.", "While one sign of carrier conducts, the coefficient depends on how the relaxation time changes with energy, and not on its length. The second set of values has scattering in proportion to the density of states, which in doped crystals missed measurements by more, nearly always falling short, and sometimes had the wrong sign.", "Doping only moves the Fermi level in the static crystal's bands, which is crude at 10²¹ per cm³. Phonon drag and polarons are left out, and whether the crystal can be so doped or so heated isn't calculated."], "caution": "Some of these results are doubtful; see the notes after them.", "structure": {"cell": {"a": 4.065, "c": 20.116}, "sites": [["In", "3a", 0, 0, 0], ["Ga", "3a", 0, 0, 0.4948], ["As", "3a", 0, 0, 0.6158], ["P", "3a", 0, 0, 0.1266]], "relaxed_in": "r²SCAN+rVV10", "starting_structure": "a calculated one from the Alexandria database"}, "values": {"net_doping_per_cm3": [1e+18, 1e+19, 1e+20, 1e+21], "seebeck_coefficient_microvolt_per_K": {"300 K": [347, 182, 92, 30], "600 K": [153, 309, 167, 61], "900 K": [-73, 251, 222, 90]}, "seebeck_coefficient_with_scattering_by_density_of_states_microvolt_per_K": {"300 K": [240, 79, 31, 13], "600 K": [-248, 118, 68, 26], "900 K": [-179, -164, 84, 41]}, "seebeck_coefficient_by_axis_microvolt_per_K": {"a": {"300 K": [344, 179, 91, 30], "600 K": [178, 308, 167, 60], "900 K": [-62, 261, 222, 88]}, "c": {"300 K": [394, 220, 97, 31], "600 K": [-14, 321, 169, 69], "900 K": [-133, 175, 224, 111]}}, "conductivity_over_relaxation_time_1e18_per_ohm_m_s": {"300 K": [0.098, 0.82, 5.6, 43], "600 K": [0.12, 0.64, 5.4, 42], "900 K": [0.59, 0.71, 5.1, 41]}, "conductivity_over_relaxation_time_by_axis_1e18_per_ohm_m_s": {"a": {"300 K": [0.14, 1.1, 7.5, 59], "600 K": [0.16, 0.87, 7.3, 57], "900 K": [0.75, 0.94, 6.9, 55]}, "c": {"300 K": [0.019, 0.19, 1.8, 12], "600 K": [0.048, 0.18, 1.7, 12], "900 K": [0.28, 0.24, 1.5, 13]}}, "undoped_seebeck_coefficient_microvolt_per_K": {"300 K": -268, "600 K": -161, "900 K": -116}, "undoped_seebeck_coefficient_with_scattering_by_density_of_states_microvolt_per_K": {"300 K": -457, "600 K": -243, "900 K": -169}, "undoped_seebeck_coefficient_by_axis_microvolt_per_K": {"a": {"300 K": -228, "600 K": -144, "900 K": -108}, "c": {"300 K": -452, "600 K": -238, "900 K": -156}}, "undoped_conductivity_over_relaxation_time_1e18_per_ohm_m_s": {"300 K": 0.0037, "600 K": 0.15, "900 K": 0.65}, "undoped_conductivity_over_relaxation_time_by_axis_1e18_per_ohm_m_s": {"a": {"300 K": 0.0045, "600 K": 0.18, "900 K": 0.81}, "c": {"300 K": 0.002, "600 K": 0.079, "900 K": 0.32}}, "undoped_carriers_of_each_sign_per_cm3": {"300 K": 8000000000000000.0, "600 K": 4.3e+17, "900 K": 2.4e+18}, "fermi_level_below_the_valence_band_top_eV": {"300 K": [-0.04, 0.03, 0.15, 0.42], "600 K": [-0.15, -0.03, 0.12, 0.41], "900 K": [-0.22, -0.12, 0.07, 0.4]}, "conductivity_mass_in_electron_masses": {"300 K": [0.29, 0.34, 0.5, 0.65], "600 K": [0.43, 0.44, 0.52, 0.67], "900 K": [0.51, 0.51, 0.55, 0.68]}, "seebeck_mass_in_electron_masses": {"300 K": [0.32, 0.38, 0.7, 0.99], "600 K": [0.55, 0.58, 0.77, 1.0], "900 K": [0.74, 0.75, 0.85, 1.1]}, "highest_power_factor_over_relaxation_time_1e10_W_per_m_K2_s": {"300 K": 5.9, "600 K": 19, "900 K": 35}, "doping_at_that_power_factor_per_cm3": {"300 K": 3e+20, "600 K": 4e+20, "900 K": 5e+20}, "seebeck_coefficient_at_that_power_factor_microvolt_per_K": {"300 K": 59, "600 K": 103, "900 K": 123}, "with_a_coefficient_of_at_least_100_microvolt_per_K": {"highest_power_factor_over_relaxation_time_1e10_W_per_m_K2_s": {"300 K": 4.3}, "doping_at_that_power_factor_per_cm3": {"300 K": 7e+19}, "seebeck_coefficient_at_that_power_factor_microvolt_per_K": {"300 K": 101}}, "gap_of_these_bands_eV": 0.27}, "ground_state": {"method": "r²SCAN+rVV10", "program": "dft", "energy_above_hull_meV_per_atom": 88, "magnetic_order": "none"}, "notes_on_the_results": {"notes": ["The undoped crystal's own electrons and holes change the coefficient by 10 μV/K or more up to 10¹⁸ per cm³ at 600 K and up to 10¹⁹ at 900 K, and the second set's often at heavier doping and lower temperature too. Those values, of which some even have their sign reversed, hang on the gap, and on giving electrons and holes the same relaxation time. r²SCAN usually makes a gap too narrow. HSE06 gives these bands a gap of 0.61 eV.", "The bands have a gap of 0.27 eV, against a gap of 0.37 eV without spin–orbit coupling.", "Within 0.3 eV of their top, the valence bands have maxima at Γ (one valley) and at Γ (one valley, 0.18 eV lower).", "The highest power factor is sought among the dopings of 10¹⁷ to 10²¹ per cm³ that give the coefficient the carriers' own sign, and leave the Fermi level within 0.5 eV of the gap. At 300 K its coefficient is under 100 μV/K in size, so the carriers' own conduction of heat would leave a poor thermoelectric.", "The remaining notes are on the crystal's structure and ground state.", "In r²SCAN+rVV10, a gap as narrow as this crystal's is often half the real one, or less."]}, "run_times": {"this_property": ["r²SCAN single point, 2 runs (4 atoms): 4 s (108 k-points) and 9 s (500 k-points) on 4 vCPUs (AMD EPYC).", "r²SCAN single point with band energies, 4 runs (4 atoms, 256 k-points): from 7 s (bands at 19 k-points) to 12 s (bands at 150 k-points) on 4 vCPUs (AMD EPYC), summing to 36 s.", "r²SCAN+SOC single point with band energies, 3 runs (4 atoms, 196 k-points): from 18 s (bands at 16 k-points) to 24 s (bands at 52 k-points) on 4 vCPUs (AMD EPYC), summing to 65 s.", "r²SCAN+SOC single point with band energies (4 atoms, 196 k-points, bands at 85 k-points): 8 s on 16 vCPUs (AMD EPYC).", "BoltzTraP2, band interpolation and Boltzmann transport (4 atoms, 10 bands, 183 irreducible k-points): 20 s on 4 vCPUs (AMD EPYC).", "BoltzTraP2, band interpolation and search for valleys (4 atoms, 10 bands, 183 irreducible k-points): 17 s on 4 vCPUs (AMD EPYC).", "Together these used 12 vCPU-minutes."]}}